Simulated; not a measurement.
{"formula": "Zr2AlSn", "space_group": "P2_1/m", "property": "optical response and colour of a metal", "method": {"name": "r²SCAN", "program": "dft", "known_error": "In our tests on 21 metals, its reflectance near 633 nm missed the measured one by 4 percentage points in the median, but by 19 to 28 in copper, TiN and AuAl₂, and in an earlier test by 38 in VN."}, "notes": ["The spectrum is that of independent particles, without local fields or spin–orbit coupling. The free electrons' damping isn't calculated, but taken as 0.1 eV. The transitions between bands are smeared by 0.1 eV, and their lifetimes, which would smooth peaks and dips, are left out.", "A reflectance is a flat surface's at normal incidence, and the colour is that of its mirror reflection in daylight. They and ε are means over polarisations. The film is free-standing and has that mean ε, and the sunlight is AM1.5G. The sphere is far smaller than the wavelength, and a value for a range is a mean over photon energy.", "The lowest plasmon is taken as the first energy at which ε₁ rises through zero with an ε₂ under 2, or under 5 if that zero is sharp. The strongest peak of energy loss can lie far higher. Over 8 eV ε₁ often grazes zero, so the plasmon can be many eV wide, and another zero could have counted. Its energy hasn't been tested against measurement."], "values": {"unscreened_plasma_energy_of_free_electrons_eV": 3.38, "least_unscreened_plasma_energy_over_polarisations_eV": 2.67, "polarisation_of_plasmon_and_onset": "in the direction in which the crystal conducts best", "lowest_plasmon_eV": 15.67, "interband_onset_eV": null, "reflectance_percent": {"450 nm": 43, "550 nm": 48, "633 nm": 49, "650 nm": 49}, "permittivity_at_633_nm": {"ε1": 4.6, "ε2": 18}, "interband_ε2": {"0.5 eV": 27, "0.75 eV": 28, "1 eV": 23, "1.25 eV": 21, "1.5 eV": 20, "2 eV": 18, "3 eV": 13, "5 eV": 11}, "colour_CIELAB": {"L*": 75, "a*": 0, "b*": 5, "C*": 5}, "sunlight_absorbed_by_an_opaque_piece_percent": 49, "daylight_through_a_10_nm_film_percent": 27, "width_of_hyperbolic_range_eV": 0.0, "absorption_of_a_small_sphere_in_water_um2_per_um3": {"400 to 700 nm": 15, "700 to 1350 nm": 5.8}, "mean_interband_ε2_from_800_to_2500_nm": 23}, "structure": {"cell": {"a": 5.676, "b": 4.045, "c": 7.973, "beta": 110.61}, "sites": [["Zr", "2e", 0.2304, 0.25, 0.4339], ["Zr", "2e", 0.6981, 0.25, 0.9226], ["Al", "2e", 0.6228, 0.25, 0.2936], ["Sn", "2e", 0.1177, 0.25, 0.7906]], "relaxed_in": "r²SCAN", "starting_structure": "a guess, made by putting other elements into a known structure and scaling its cell"}, "ground_state": {"method": "r²SCAN", "program": "dft", "energy_above_hull_meV_per_atom": 89, "magnetic_order": "none"}, "notes_on_the_results": {"notes": ["The free electrons' plasma energy is 3.38 eV (4.3 along b, 2.9 at 7° from a and 2.7 nearly perpendicular to the ab plane). The plasmon is given for light polarised in the direction in which the crystal conducts best. That polarisation's ε₁ first rises through zero at 1.03 eV, but with an ε₂ of 17 that is too damped to count as a plasmon. The lowest zero that is sharp, or has little loss, is the plasmon at 15.67 eV.", "Up to 8 eV, the mean ε₂ of the transitions between bands has a local peak of 13 at 5.9 eV. For light polarised in the direction in which the crystal conducts best, the ε₂ of the transitions between bands is already over 1 at 0.3 eV, the lowest energy that is looked at, so no onset is given. A clear window, in which it stays under 1 just above the plasmon, is looked for only where the plasmon lies under 5 eV.", "At 633 nm, depending on the polarisation, the reflectance runs from 47 to 51%, a contrast of 4 points.", "The absorption of a small sphere of it in water has no strong, clear peak between 0.5 and 5 eV, but rises to 37 μm² per μm³ by 5 eV. The sphere's plasmon needs ε₁ near −3.5 and a small ε₂.", "From 0.46 eV to 1.05 eV, ε₁ is negative for one polarisation and positive for another, and that is the widest of several such stretches. But to count as hyperbolic it has to be larger in size than ε₂ in both, and no such range is 0.05 eV wide. Within that stretch it comes nearest at 0.84 eV, where ε is −9.0 + 18i along b and 12 + 24i perpendicular to the ab plane."]}, "run_times": {"this_property": ["r²SCAN single point with independent-particle optics (8 atoms, 336 k-points, 168-point k-mesh for the optics, 111 bands, k·p interpolation between the k-points): 65 s on 4 vCPUs (AMD EPYC)."]}}